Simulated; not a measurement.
{"formula": "V2AlC", "space_group": "P6_3/mmc", "property": "a first look at the mean thermal expansion and, from orthorhombic up, each axis's", "method": {"name": "quasi-harmonic phonons in a learned potential, starting from the crystal as relaxed in r²SCAN", "program": "the learned potential PET-OMat", "settings": {"potential": "PET-OMat"}, "run_in": "PET-OMat", "by_quantity": ["bulk modulus: PET-OMat, Reuss's bound at 300 K, on a structure that the potential relaxed and DFT didn't", "Grüneisen parameter: PET-OMat, quasi-harmonic to first order, on a structure that the potential relaxed and DFT didn't, at 300 K", "heat capacity: PET-OMat, quasi-harmonic to first order, at constant pressure, on a structure that the potential relaxed and DFT didn't, at 300 K", "linear thermal expansion: PET-OMat, quasi-harmonic to first order, on a structure that the potential relaxed and DFT didn't, at 300 K; a mean over directions", "mean linear thermal expansion: PET-OMat, quasi-harmonic to first order, on a structure that the potential relaxed and DFT didn't; a mean over directions"], "in_general": "The potential, not DFT, relaxes the crystal, whose phonons are calculated with it pulled and pushed. Grüneisen's relation gives the expansion, at the volume of 0 K. A potential's phonons can change erratically with strain. Which axis expands most is often wrong. The potential gives the forces and stresses. Our own scripts relax the crystal and take its compliance and force constants by finite differences, phonopy interpolates those, and the scripts sum over the modes.", "caveats": ["This first-order formula was chosen here over the full quasi-harmonic one because it matched measured expansions better, and this crystal may have been among those compared."]}, "values": {"mean_linear_thermal_expansion_at_300_K_by_a_learned_potential_in_10⁻⁶/K": 8.6, "mean_linear_thermal_expansion_from_300_to_1000_K_by_a_learned_potential_in_10⁻⁶/K": 10.1, "mean_Grüneisen_parameter_at_300_K_by_a_learned_potential": 1.55, "thermal_pressure_coefficient_at_300_K_by_a_learned_potential_in_MPa/K": 4.07, "Reuss_bulk_modulus_at_300_K_by_a_learned_potential_in_GPa": "154.4 (and 162.0 at 0 K without vibrations)", "heat_capacity_at_constant_pressure_at_300_K_by_a_learned_potential_in_J/(K·mol_of_atoms)": 19.4, "thermal_expansion_along_a_at_300_K_by_a_learned_potential_in_10⁻⁶/K": 12.1, "thermal_expansion_along_b_at_300_K_by_a_learned_potential_in_10⁻⁶/K": 12.1, "thermal_expansion_along_c_at_300_K_by_a_learned_potential_in_10⁻⁶/K": 1.7}, "structure": {"cell": {"a": 2.885, "c": 13.116}, "sites": [["V", "4f", "1/3", "2/3", 0.5856], ["Al", "2c", "1/3", "2/3", 0.25], ["C", "2a", 0, 0, 0]], "relaxed_in": "r²SCAN", "starting_structure": "a calculated one from the Materials Project"}, "notes_on_the_results": {"notes": ["Thermal expansion, quasi-harmonic to first order, in the learned potential PET-OMat, which learned PBE. The potential itself relaxed the crystal, to 12.02 Å³ per atom, and every value here is for that structure, which DFT didn't relax. The phonons are on a dense mesh, with the crystal pulled and pushed a little. The axes are those of its cell in P6_3/mmc, with a = 2.91 and c = 13.15 Å. The values along them are very unsure: the length of our pulls alone can part two equivalent directions by 10 × 10⁻⁶/K, as it did when hcp Zr was treated as orthorhombic. It leaves out electrons, spins, defects, melting and other changes of phase, and any anharmonicity beyond the modes' shift with strain.", "At 300 K the mean linear coefficient is 8.6 × 10⁻⁶/K: 12.1 across c and 1.7 along c. The mean coefficient is 3.2 at 100 K, 7.0 at 200 K, 9.5 at 400 K, 9.9 at 500 K, 10.4 at 700 K, 10.6 at 1000 K and 10.7 at 1300 K, and averages 10.1 from 300 to 1000 K. The modes and the stiffness are kept as at 0 K, so a real crystal's coefficient usually rises further when hot.", "At 300 K the coefficient is the mean Grüneisen parameter, 1.55, times the heat capacity, 2.62 J/(K cm³), over three times the bulk modulus, 157.1 GPa by Reuss's bound, all at the volume that zero-point motion gives at 0 K. The first two multiply to the thermal pressure coefficient, by which the pressure rises at fixed volume: 4.07 MPa/K.", "The lowest third of the modes, at 205 cm⁻¹ on average and with 61% of their kinetic energy on V, have a Grüneisen parameter of 1.54, and add 3.4 × 10⁻⁶/K to the mean coefficient. For the middle third (293 cm⁻¹, 64% on V) those are 1.70 and 3.5, and for the highest (597 cm⁻¹, 69% on C) 1.33 and 1.7.", "If the cell were held, the thermal pressure would grow by 4.74 across c and 2.69 along c, in MPa/K. The compliances that turn that into strain, at the volume of 0 K, are S₁₁ + S₁₂ = 3.10, S₁₃ = −0.95 and S₃₃ = 3.98 per TPa.", "Zero-point motion changes the static crystal's volume by +0.79%, and warming to 300 K by a further +0.43%. That takes the bulk modulus from the static crystal's 162.0 GPa to 154.4. The heat capacity at 300 K is 19.1 J/(K·mol of atoms) at constant volume, and 19.4 at constant pressure."], "on_the_method": {"caveats": ["The phonons are on a dense mesh, with the crystal pulled and pushed a little. The axes are those of its cell in P6_3/mmc, with a = 2.91 and c = 13.15 Å. The values along them are very unsure: the length of our pulls alone can part two equivalent directions by 10 × 10⁻⁶/K, as it did when hcp Zr was treated as orthorhombic. It leaves out electrons, spins, defects, melting and other changes of phase, and any anharmonicity beyond the modes' shift with strain."]}}, "run_times": {"this_calculation": ["The learned potential PET-OMat, relaxation (8 atoms): 16 s on 4 vCPUs (AMD EPYC).", "The learned potential PET-OMat, relaxation, and quasi-harmonic phonons in supercells (8-atom unit cell): 2.4 min on 4 vCPUs (AMD EPYC).", "Together these used 10 vCPU-minutes."]}}